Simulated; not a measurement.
{"formula": "BaSr5In6", "space_group": "Cmmm", "property": "plasma frequency and Fermi velocity", "method": {"name": "r²SCAN", "program": "The DFT code and BoltzTraP2 26.3.1", "known_error": "In our tests on 28 metals, its plasma frequencies missed the measured ones by 13% in the median and were mostly too high, most of all in the magnets Fe and FeSn, at 1.7 and 2.6 times the measured."}, "notes": ["BoltzTraP2 interpolated the bands from 1575 irreducible k-points. The sums over the Fermi surface are at 300 K, without spin–orbit coupling. The plasma frequency is Drude's, unscreened. All electrons are taken to have one mean free path λ, which isn't calculated. Correlations that make electrons heavier are left out."], "structure": {"cell": {"a": 5.797, "b": 17.417, "c": 8.145}, "sites": [["Ba", "2a", 0, 0, 0], ["Sr", "2d", 0, 0, 0.5], ["Sr", "4i", 0, 0.3329, 0], ["Sr", "4j", 0, 0.3356, 0.5], ["In", "4l", 0, 0.5, 0.2655], ["In", "8n", 0, 0.1703, 0.2628]], "relaxed_in": "r²SCAN", "starting_structure": "a calculated one from the Alexandria database"}, "values": {"plasma_frequency_eV": 4.54, "rms_fermi_velocity_1e5_m_per_s": 7.45, "resistivity_times_mean_free_path_1e-16_ohm_m2": 18.7, "lowest_plasma_frequency_eV": 3.61, "highest_plasma_frequency_eV": 5.02, "resistivity_times_mean_free_path_along_best_axis_1e-16_ohm_m2": 15.4, "resistivity_times_mean_free_path_along_worst_axis_1e-16_ohm_m2": 29.9}, "ground_state": {"method": "r²SCAN", "program": "dft", "energy_above_hull_meV_per_atom": 31, "magnetic_order": "none"}, "notes_on_the_results": {"notes": ["The plasma frequency is 5.02 eV along b, 4.86 along a and 3.61 along c, with a root mean square of 4.54. On their own k-mesh, these sums have 0.49 states per eV and atom at the Fermi level.", "The resistivity times λ is 15.4 × 10⁻¹⁶ Ω m² along b, 16.1 along a and 29.9 along c, with a harmonic mean of 18.7."]}, "run_times": {"this_property": ["r²SCAN single point with band energies, 9 runs (12 atoms, 144 k-points): from 12 s (bands at 42 k-points) to 84 s (bands at 1,575 k-points) on 16 vCPUs (AMD EPYC), summing to 4.9 min.", "BoltzTraP2, band interpolation and Boltzmann transport, 5 runs (12 atoms): from 4 s (8 bands, 42 irreducible k-points) to 18 s (9 bands, 1,575 irreducible k-points) on 4 vCPUs (AMD EPYC), summing to 41 s.", "Together these used 82 vCPU-minutes."]}}